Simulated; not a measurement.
{"formula": "ErCo3Si2", "space_group": "Imma", "property": "vacancy", "of": {"defect": "Si vacancy", "charge": 0}, "method": {"name": "r²SCAN supercell, relaxed in a fixed cell", "program": "our DFT code", "known_error": "In 25 pure metals the vacancy's energy was 0.3 eV from the measured one on average and up to 1.1 eV off; no alloy or metallic compound was checked, and of magnetic compounds only two oxides, whose O vacancies were 0.3 and 0.9 eV too high."}, "notes": ["It is in a supercell of 72 atoms that repeats every 10.3 Å.", "The 4f electrons of Er are held in the core, so their moments are left out, and their number can't change beside a vacancy.", "In the compound the chemical potential of Si is at most its element's, and wherever it is lower, the vacancy costs less by as much.", "The remaining notes are on the crystal's structure and ground state.", "Er is calculated as trivalent, with its 4f electrons held in the core, so their moment and levels are left out. Its PAW file is pslibrary's, regenerated with an added f projector that was set by agreement with VASP.", "r²SCAN puts the magnetic metals Cr, Fe and Co too low in energy beside many of their compounds, so one that has been made can seem unstable, most of all where that element is among its competing phases."], "caution": "Some of these results are doubtful; see the notes after them.", "values": {"formation_energy_with_its_atom_put_in_its_element_eV": 3.59, "the_same_with_no_atom_moved_eV": 3.99, "element_as": "Si (space group Fd-3m)", "change_of_net_moment_without_4f_moments_muB": null}, "structure": {"cell": {"a": 6.781, "b": 8.943, "c": 5.183}, "sites": [["Er", "4e", 0, 0.25, 0.715], ["Co", "4c", 0.25, 0.25, 0.25], ["Co", "8f", 0.2786, 0, 0], ["Si", "8h", 0, 0.08, 0.2028]], "relaxed_in": "r²SCAN", "starting_structure": "a calculated one from the Materials Project"}, "ground_state": {"method": "r²SCAN", "program": "our DFT code", "energy_above_hull_meV_per_atom": 15, "magnetic_order_without_4f_moments": "none"}, "notes_on_the_results": {"notes": ["Relaxing moves the nearest atoms: 6 Co by 0.02 to 0.17 Å inwards; 1 Si by 0.16 Å outwards.", "A learned potential (PET-OMat) gave DFT its first guess, and found no other low minimum by pushing the atoms around this vacancy.", "It came out with a moment of 3.7 μB, which isn't settled, since r²SCAN gives false moments to some non-magnetic metals."]}, "run_times": {"this_property": ["The learned potential PET-OMat, relaxations of a supercell with a vacancy (71 atoms, 1 defect position): 35 s on 16 vCPUs (AMD EPYC).", "Our DFT code, r²SCAN relaxation in a fixed cell, 3 runs (20 k-points): from 38 s (71 atoms, 5 steps) to 5.0 min (71 atoms, spin-polarised, 6 steps) on 16 vCPUs, summing to 7.4 min.", "Our DFT code, r²SCAN single point, 7 runs: from 15 s (12 atoms, 1,152 k-points) to 12 min (71 atoms, 192 k-points, spin-polarised) on 16 vCPUs (AMD EPYC), summing to 18 min.", "Our DFT code, r²SCAN single point (12 atoms, 120 k-points): 5 s on 4 vCPUs (AMD EPYC).", "Together these used 7.0 vCPU-hours.", "Its runs, timed or not, include those on the perfect crystal, but not any shared ones behind its element's energy."]}}